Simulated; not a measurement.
{"material": "amorphous Sc₀.₈Zr₀.₂O₁.₆ on GaN", "family": "amorphous insulators on GaN and silicon carbide", "design": {"channel": "GaN", "host": "Sc", "guest": "Zr", "share": 0.2, "nitrogen": 0}, "what": "one periodic stack of amorphous Sc₀.₈Zr₀.₂O₁.₆ and GaN(0001), with two interfaces", "formula": "Ga120Sc32Zr8H18N120O73", "method": "Quenched from the melt with the learned potential PET-MAD, and partly relaxed in r²SCAN with the channel's inner planes held. The barriers use this stack's line-up, HSE06 edges for the channel, and dielectric-dependent PBE0 edges for the vibrating glass. The channel is two mirrored halves, whose backs are capped with hydrogen and face each other across a gap.", "check_against_measurements": {"summary": "Barriers for holes were compared with 18 photoemission values from three groups, mostly of simple oxides on GaN. A change of insulator within one group's values was 0.63 eV off, against 1.03 eV for predicting no change, but among the metal oxides alone it was hardly better than predicting no change. Barriers for electrons failed the same check (1.6 eV off, no better than no change), and oxynitrides, the interface's own dipole and the other properties are unchecked.", "properties": {"barrier for holes": {"bar": "missed, with an error in a change of 0.63 eV, where 0.5 was allowed and predicting no change gives 1.03", "least_change_taken_as_resolved": "0.65 eV"}}, "failed": {"barrier for electrons": "an error in a change of 1.63 eV, against a bar of 0.50 and 1.60 for predicting no change"}}, "known_limit": "Against 12 measured cases on GaN and SiC, ten of this method's conduction edges were within about 0.8 eV, as often high as low. MgO's was about 3 eV too low, and that of an oxide of Al and Ti 1.5 eV too high. So a change in the barrier for electrons between insulators was no better than predicting none.", "caveats": ["By our own rule, a cell is partly crystallised if its cations' strongest Bragg peak is over half a perfect crystal's. Glassy ones have 0.15 to 0.4 of it, and some lie between.", "The hybrid's gaps of these glasses can miss those of real films by about 2 eV either way. Silica's is 9.9 eV against a measured 8.9 (Afanas'ev and Stesmans, 2000), and MgO's barriers on GaN are 2.3 eV for holes and 0.1 for electrons, against a measured 1.2 and 2.8 (Supardan and colleagues, 2019)."], "quench_ps": 13.8, "partly_crystallised": false, "strongest_bragg_peak_of_the_cations": 0.344, "barriers_ev": {"electrons": 1.083, "holes": 1.511}, "r2scan_gap_at_one_k_point_ev": 2.418, "largest_force_left_ev_angstrom": 0.086, "structure_from_learned_potential": {"lattice_angstrom": [[9.567, 5.524, 0.0], [-9.567, 5.524, 0.0], [0.0, 0.0, 44.243]], "sites_fractional": [["Ga", 0.0018, 0.5036, 0.6334], ["Ga", 0.1714, 0.8375, 0.6333], ["Ga", 0.001, 0.0034, 0.6331], ["Ga", 0.1687, 0.3351, 0.633], ["Ga", 0.3355, 0.6688, 0.6327], ["Ga", 0.3344, 0.1688, 0.6341], ["Ga", 0.5028, 0.5043, 0.6342], ["Ga", 0.6698, 0.8376, 0.6364], ["Ga", 0.5046, 0.0052, 0.6359], ["Ga", 0.6673, 0.3351, 0.6339], ["Ga", 0.8336, 0.6694, 0.634], ["Ga", 0.8386, 0.1721, 0.6355], ["N", 0.1689, 0.6702, 0.619], ["N", 0.3381, 0.0038, 0.6198], ["N", 0.1688, 0.1682, 0.6189], ["N", 0.3365, 0.5022, 0.619], ["N", 0.5033, 0.8376, 0.6207], ["N", 0.5006, 0.3365, 0.6197], ["N", 0.6681, 0.6711, 0.6201], ["N", 0.834, 0.0024, 0.6199], ["N", 0.6699, 0.1701, 0.6201], ["N", 0.8338, 0.5029, 0.6194], ["N", 0.002, 0.8349, 0.6198], ["N", 0.003, 0.3376, 0.6196], ["Ga", 0.1668, 0.667, 0.5752], ["Ga", 0.3346, 0.0007, 0.5757], ["Ga", 0.1672, 0.1667, 0.5752], ["Ga", 0.3339, 0.5001, 0.5752], ["Ga", 0.5011, 0.8345, 0.5762], ["Ga", 0.5001, 0.3338, 0.5756], ["Ga", 0.6668, 0.6676, 0.5759], ["Ga", 0.8329, 0.0001, 0.5759], ["Ga", 0.6671, 0.1669, 0.576], ["Ga", 0.8332, 0.5003, 0.5755], ["Ga", 0.0002, 0.8333, 0.5755], ["Ga", 0.9999, 0.3334, 0.5756], ["N", 0.0, 0.5, 0.561], ["N", 0.1667, 0.8333, 0.561], ["N", 0.0, 0.0, 0.561], ["N", 0.1667, 0.3333, 0.561], ["N", 0.3333, 0.6667, 0.561], ["N", 0.3333, 0.1667, 0.561], ["N", 0.5, 0.5, 0.561], ["N", 0.6667, 0.8333, 0.561], ["N", 0.5, 0.0, 0.561], ["N", 0.6667, 0.3333, 0.561], ["N", 0.8333, 0.6667, 0.561], ["N", 0.8333, 0.1667, 0.561], ["Ga", 0.0, 0.5, 0.5168], ["Ga", 0.1667, 0.8333, 0.5168], ["Ga", 0.0, 0.0, 0.5168], ["Ga", 0.1667, 0.3333, 0.5168], ["Ga", 0.3333, 0.6667, 0.5168], ["Ga", 0.3333, 0.1667, 0.5168], ["Ga", 0.5, 0.5, 0.5168], ["Ga", 0.6667, 0.8333, 0.5168], ["Ga", 0.5, 0.0, 0.5168], ["Ga", 0.6667, 0.3333, 0.5168], ["Ga", 0.8333, 0.6667, 0.5168], ["Ga", 0.8333, 0.1667, 0.5168], ["N", 0.1667, 0.6667, 0.5023], ["N", 0.3333, 1.0, 0.5023], ["N", 0.1667, 0.1667, 0.5023], ["N", 0.3333, 0.5, 0.5023], ["N", 0.5, 0.8333, 0.5023], ["N", 0.5, 0.3333, 0.5023], ["N", 0.6667, 0.6667, 0.5023], ["N", 0.8333, 1.0, 0.5023], ["N", 0.6667, 0.1667, 0.5023], ["N", 0.8333, 0.5, 0.5023], ["N", 0.0, 0.8333, 0.5023], ["N", 1.0, 0.3333, 0.5023], ["Ga", 0.1667, 0.6667, 0.4581], ["Ga", 0.3333, 1.0, 0.4581], ["Ga", 0.1667, 0.1667, 0.4581], ["Ga", 0.3333, 0.5, 0.4581], ["Ga", 0.5, 0.8333, 0.4581], ["Ga", 0.5, 0.3333, 0.4581], ["Ga", 0.6667, 0.6667, 0.4581], ["Ga", 0.8333, 1.0, 0.4581], ["Ga", 0.6667, 0.1667, 0.4581], ["Ga", 0.8333, 0.5, 0.4581], ["Ga", 0.0, 0.8333, 0.4581], ["Ga", 1.0, 0.3333, 0.4581], ["N", 0.0, 0.5, 0.4436], ["N", 0.1667, 0.8333, 0.4436], ["N", 0.0, 0.0, 0.4436], ["N", 0.1667, 0.3333, 0.4436], ["N", 0.3333, 0.6667, 0.4436], ["N", 0.3333, 0.1667, 0.4436], ["N", 0.5, 0.5, 0.4436], ["N", 0.6667, 0.8333, 0.4436], ["N", 0.5, 0.0, 0.4436], ["N", 0.6667, 0.3333, 0.4436], ["N", 0.8333, 0.6667, 0.4436], ["N", 0.8333, 0.1667, 0.4436], ["Ga", 0.0, 0.5, 0.3994], ["Ga", 0.1667, 0.8333, 0.3994], ["Ga", 0.0, 0.0, 0.3994], ["Ga", 0.1667, 0.3333, 0.3994], ["Ga", 0.3333, 0.6667, 0.3994], ["Ga", 0.3333, 0.1667, 0.3994], ["Ga", 0.5, 0.5, 0.3994], ["Ga", 0.6667, 0.8333, 0.3994], ["Ga", 0.5, 0.0, 0.3994], ["Ga", 0.6667, 0.3333, 0.3994], ["Ga", 0.8333, 0.6667, 0.3994], ["Ga", 0.8333, 0.1667, 0.3994], ["N", 0.1667, 0.6667, 0.3849], ["N", 0.3333, 1.0, 0.3849], ["N", 0.1667, 0.1667, 0.3849], ["N", 0.3333, 0.5, 0.3849], ["N", 0.5, 0.8333, 0.3849], ["N", 0.5, 0.3333, 0.3849], ["N", 0.6667, 0.6667, 0.3849], ["N", 0.8333, 1.0, 0.3849], ["N", 0.6667, 0.1667, 0.3849], ["N", 0.8333, 0.5, 0.3849], ["N", 0.0, 0.8333, 0.3849], ["N", 1.0, 0.3333, 0.3849], ["H", 0.3333, 1.0, 0.3618], ["H", 0.1667, 0.1667, 0.3618], ["H", 0.3333, 0.5, 0.3618], ["H", 0.5, 0.8333, 0.3618], ["H", 0.6667, 0.6667, 0.3618], ["H", 0.6667, 0.1667, 0.3618], ["H", 0.8333, 0.5, 0.3618], ["H", 0.0, 0.8333, 0.3618], ["H", 1.0, 0.3333, 0.3618], ["Ga", 0.0012, 0.5, 0.9995], ["Ga", 0.1628, 0.8328, 0.0024], ["Ga", 0.998, 0.0008, 0.0003], ["Ga", 0.1659, 0.3328, 0.9987], ["Ga", 0.3312, 0.6647, 0.9992], ["Ga", 0.3322, 0.1643, 0.9991], ["Ga", 0.494, 0.4951, 0.9987], ["Ga", 0.6636, 0.8339, 0.0008], ["Ga", 0.4967, 0.9977, 0.9999], ["Ga", 0.6648, 0.3312, 0.9997], ["Ga", 0.8313, 0.664, 0.0018], ["Ga", 0.8317, 0.1674, 0.9986], ["N", 0.165, 0.6656, 0.0147], ["N", 0.3311, 0.9993, 0.0151], ["N", 0.166, 0.1662, 0.0137], ["N", 0.3317, 0.4997, 0.0142], ["N", 0.4966, 0.8314, 0.0143], ["N", 0.4992, 0.3326, 0.0141], ["N", 0.6619, 0.6639, 0.0139], ["N", 0.8312, 0.0012, 0.0143], ["N", 0.6645, 0.1639, 0.0142], ["N", 0.8328, 0.4974, 0.0141], ["N", 0.9961, 0.8335, 0.0153], ["N", 0.9989, 0.3318, 0.0138], ["Ga", 0.1665, 0.666, 0.0587], ["Ga", 0.3336, 0.0006, 0.0589], ["Ga", 0.167, 0.167, 0.0581], ["Ga", 0.3333, 0.5, 0.0582], ["Ga", 0.4992, 0.833, 0.0585], ["Ga", 0.5001, 0.3335, 0.0583], ["Ga", 0.6654, 0.6659, 0.0584], ["Ga", 0.8333, 0.0007, 0.0585], ["Ga", 0.6667, 0.1662, 0.0583], ["Ga", 0.8335, 0.4992, 0.0585], ["Ga", 0.9996, 0.8337, 0.0592], ["Ga", 0.0001, 0.3328, 0.0581], ["N", 0.0, 0.5, 0.0732], ["N", 0.1667, 0.8333, 0.0732], ["N", 0.0, 0.0, 0.0732], ["N", 0.1667, 0.3333, 0.0732], ["N", 0.3333, 0.6667, 0.0732], ["N", 0.3333, 0.1667, 0.0732], ["N", 0.5, 0.5, 0.0732], ["N", 0.6667, 0.8333, 0.0732], ["N", 0.5, 0.0, 0.0732], ["N", 0.6667, 0.3333, 0.0732], ["N", 0.8333, 0.6667, 0.0732], ["N", 0.8333, 0.1667, 0.0732], ["Ga", 0.0, 0.5, 0.1174], ["Ga", 0.1667, 0.8333, 0.1174], ["Ga", 0.0, 0.0, 0.1174], ["Ga", 0.1667, 0.3333, 0.1174], ["Ga", 0.3333, 0.6667, 0.1174], ["Ga", 0.3333, 0.1667, 0.1174], ["Ga", 0.5, 0.5, 0.1174], ["Ga", 0.6667, 0.8333, 0.1174], ["Ga", 0.5, 0.0, 0.1174], ["Ga", 0.6667, 0.3333, 0.1174], ["Ga", 0.8333, 0.6667, 0.1174], ["Ga", 0.8333, 0.1667, 0.1174], ["N", 0.1667, 0.6667, 0.1319], ["N", 0.3333, 1.0, 0.1319], ["N", 0.1667, 0.1667, 0.1319], ["N", 0.3333, 0.5, 0.1319], ["N", 0.5, 0.8333, 0.1319], ["N", 0.5, 0.3333, 0.1319], ["N", 0.6667, 0.6667, 0.1319], ["N", 0.8333, 1.0, 0.1319], ["N", 0.6667, 0.1667, 0.1319], ["N", 0.8333, 0.5, 0.1319], ["N", 0.0, 0.8333, 0.1319], ["N", 1.0, 0.3333, 0.1319], ["Ga", 0.1667, 0.6667, 0.1761], ["Ga", 0.3333, 1.0, 0.1761], ["Ga", 0.1667, 0.1667, 0.1761], ["Ga", 0.3333, 0.5, 0.1761], ["Ga", 0.5, 0.8333, 0.1761], ["Ga", 0.5, 0.3333, 0.1761], ["Ga", 0.6667, 0.6667, 0.1761], ["Ga", 0.8333, 1.0, 0.1761], ["Ga", 0.6667, 0.1667, 0.1761], ["Ga", 0.8333, 0.5, 0.1761], ["Ga", 0.0, 0.8333, 0.1761], ["Ga", 1.0, 0.3333, 0.1761], ["N", 0.0, 0.5, 0.1906], ["N", 0.1667, 0.8333, 0.1906], ["N", 0.0, 0.0, 0.1906], ["N", 0.1667, 0.3333, 0.1906], ["N", 0.3333, 0.6667, 0.1906], ["N", 0.3333, 0.1667, 0.1906], ["N", 0.5, 0.5, 0.1906], ["N", 0.6667, 0.8333, 0.1906], ["N", 0.5, 0.0, 0.1906], ["N", 0.6667, 0.3333, 0.1906], ["N", 0.8333, 0.6667, 0.1906], ["N", 0.8333, 0.1667, 0.1906], ["Ga", 0.0, 0.5, 0.2348], ["Ga", 0.1667, 0.8333, 0.2348], ["Ga", 0.0, 0.0, 0.2348], ["Ga", 0.1667, 0.3333, 0.2348], ["Ga", 0.3333, 0.6667, 0.2348], ["Ga", 0.3333, 0.1667, 0.2348], ["Ga", 0.5, 0.5, 0.2348], ["Ga", 0.6667, 0.8333, 0.2348], ["Ga", 0.5, 0.0, 0.2348], ["Ga", 0.6667, 0.3333, 0.2348], ["Ga", 0.8333, 0.6667, 0.2348], ["Ga", 0.8333, 0.1667, 0.2348], ["N", 0.1667, 0.6667, 0.2493], ["N", 0.3333, 1.0, 0.2493], ["N", 0.1667, 0.1667, 0.2493], ["N", 0.3333, 0.5, 0.2493], ["N", 0.5, 0.8333, 0.2493], ["N", 0.5, 0.3333, 0.2493], ["N", 0.6667, 0.6667, 0.2493], ["N", 0.8333, 1.0, 0.2493], ["N", 0.6667, 0.1667, 0.2493], ["N", 0.8333, 0.5, 0.2493], ["N", 0.0, 0.8333, 0.2493], ["N", 1.0, 0.3333, 0.2493], ["H", 0.3333, 1.0, 0.2723], ["H", 0.1667, 0.1667, 0.2723], ["H", 0.3333, 0.5, 0.2723], ["H", 0.5, 0.8333, 0.2723], ["H", 0.6667, 0.6667, 0.2723], ["H", 0.6667, 0.1667, 0.2723], ["H", 0.8333, 0.5, 0.2723], ["H", 0.0, 0.8333, 0.2723], ["H", 1.0, 0.3333, 0.2723], ["O", 0.8434, 0.1699, 0.6763], ["O", 0.5168, 0.9147, 0.7903], ["O", 0.6694, 0.9107, 0.7407], ["O", 0.9983, 0.5255, 0.6747], ["O", 0.8283, 0.6684, 0.9597], ["O", 0.6758, 0.1959, 0.9034], ["Sc", 0.8283, 0.5049, 0.6981], ["Sc", 0.5017, 0.1571, 0.9334], ["O", 0.3151, 0.0371, 0.7903], ["Sc", 0.6899, 0.0302, 0.6993], ["O", 0.4848, 0.342, 0.7827], ["O", 0.6687, 0.8349, 0.9584], ["Sc", 0.3319, 0.3177, 0.931], ["O", 0.4725, 0.1882, 0.732], ["O", 0.1896, 0.3496, 0.9576], ["O", 0.8876, 0.7836, 0.7903], ["O", 0.8798, 0.6845, 0.8518], ["Sc", 0.2995, 0.8272, 0.9387], ["O", 0.5811, 0.4584, 0.8454], ["Sc", 0.4772, 0.0704, 0.8152], ["Zr", 0.0907, 0.2572, 0.881], ["O", 0.0974, 0.7285, 0.7845], ["O", 0.3256, 0.3332, 0.7264], ["Sc", 0.6649, 0.6666, 0.9412], ["Zr", 0.3587, 0.83, 0.8701], ["Sc", 0.4122, 0.493, 0.7676], ["O", 0.7937, 0.5009, 0.7951], ["Zr", 0.0539, 0.2057, 0.8053], ["O", 0.6711, 0.8407, 0.6785], ["O", 0.7153, 0.7935, 0.843], ["Sc", 0.2973, 0.1703, 0.7608], ["O", 0.494, 0.4955, 0.9561], ["O", 0.3645, 0.9756, 0.9017], ["O", 0.9365, 0.2356, 0.8412], ["O", 0.2171, 0.6855, 0.9002], ["O", 0.2405, 0.8498, 0.8399], ["O", 0.3434, 0.1692, 0.6762], ["O", 0.8564, 0.7907, 0.7313], ["O", 0.1753, 0.0178, 0.7244], ["Zr", 0.1747, 0.6639, 0.7018], ["Sc", 0.0, 0.6346, 0.8765], ["Sc", 0.4534, 0.7829, 0.751], ["O", 0.1543, 0.4928, 0.7233], ["O", 0.8769, 0.0655, 0.8901], ["O", 0.4844, 0.3, 0.9064], ["Zr", 0.8416, 0.3451, 0.9315], ["O", 0.8621, 0.4473, 0.742], ["Sc", 0.8908, 0.865, 0.8697], ["O", 0.6592, 0.206, 0.7921], ["O", 0.9985, 0.357, 0.9038], ["O", 0.1465, 0.8283, 0.9604], ["O", 0.1818, 0.3274, 0.6742], ["O", 0.8331, 0.1668, 0.9559], ["Sc", 0.9027, 0.9557, 0.7591], ["Sc", 0.7488, 0.1293, 0.8683], ["O", 0.1716, 0.1463, 0.9014], ["Sc", 0.7046, 0.0658, 0.7715], ["Sc", 0.498, 0.3399, 0.6997], ["O", 0.8094, 0.8097, 0.9121], ["Sc", 0.6657, 0.6903, 0.7059], ["O", 0.2517, 0.3226, 0.7868], ["O", 0.8305, 0.6771, 0.6766], ["O", 0.034, 0.5394, 0.8361], ["O", 0.7438, 0.1815, 0.7342], ["O", 0.4771, 0.6271, 0.7303], ["O", 0.3672, 0.6907, 0.8414], ["Sc", 0.1127, 0.909, 0.8071], ["O", 0.6723, 0.3111, 0.9581], ["Zr", 0.7238, 0.6291, 0.8207], ["O", 0.6657, 0.3557, 0.6754], ["Zr", 0.8704, 0.3731, 0.8162], ["O", 0.1976, 0.2803, 0.8419], ["O", 0.566, 0.6351, 0.7966], ["O", 0.1838, 0.8443, 0.6759], ["Zr", 0.9184, 0.6523, 0.7615], ["O", 0.06, 0.8334, 0.895], ["Sc", 0.9594, 0.3185, 0.7358], ["O", 0.3111, 0.6433, 0.674], ["O", 0.7249, 0.2836, 0.8476], ["O", 0.4025, 0.1616, 0.8461], ["O", 0.0179, 0.6883, 0.721], ["O", 0.0156, 0.0038, 0.6745], ["Sc", 0.228, 0.0345, 0.8765], ["O", 0.0043, 0.4856, 0.9574], ["Sc", 0.1373, 0.1657, 0.7019], ["Sc", 0.1775, 0.4951, 0.9312], ["O", 0.2618, 0.4186, 0.9011], ["O", 0.847, 0.0397, 0.7931], ["O", 0.3364, 0.8319, 0.7254], ["O", 0.8315, 0.4886, 0.8994], ["O", 0.3123, 0.6675, 0.9574], ["Sc", 0.5512, 0.7886, 0.8207], ["O", 0.4698, 0.9854, 0.9585], ["O", 0.6618, 0.4946, 0.7271], ["O", 0.9818, 0.989, 0.958], ["O", 0.0701, 0.9869, 0.8453], ["O", 0.5149, 0.0158, 0.6781], ["Sc", 0.6473, 0.3297, 0.7581], ["O", 0.3508, 0.1744, 0.9577], ["O", 0.327, 0.6288, 0.7802], ["O", 0.9933, 0.1483, 0.7339], ["O", 0.5596, 0.9683, 0.8516], ["Sc", 0.3202, 0.4897, 0.6992], ["Sc", 0.3946, 0.3202, 0.826], ["Sc", 0.8311, 0.9998, 0.9353], ["O", 0.0895, 0.0556, 0.7829], ["Sc", 0.9891, 0.83, 0.9374], ["O", 0.9771, 0.3254, 0.7834], ["Sc", 0.3546, 0.0128, 0.7034], ["Sc", 0.2109, 0.6631, 0.8099], ["O", 0.5034, 0.513, 0.6771], ["Sc", 0.013, 0.849, 0.6984], ["Sc", 0.6384, 0.3582, 0.8776]]}, "structure_after_r2scan": {"lattice_angstrom": [[9.567, 5.524, 0.0], [-9.567, 5.524, 0.0], [0.0, 0.0, 44.243]], "sites_fractional": [["Ga", 0.0014, 0.5024, 0.6335], ["Ga", 0.1713, 0.8365, 0.6335], ["Ga", 0.0009, 0.0022, 0.6332], ["Ga", 0.1685, 0.3336, 0.633], ["Ga", 0.3353, 0.6677, 0.6328], ["Ga", 0.3341, 0.1675, 0.6343], ["Ga", 0.5023, 0.5033, 0.6342], ["Ga", 0.6697, 0.8364, 0.6363], ["Ga", 0.5047, 0.0041, 0.636], ["Ga", 0.6673, 0.3341, 0.6339], ["Ga", 0.8333, 0.6682, 0.6341], ["Ga", 0.8382, 0.1704, 0.6354], ["N", 0.1688, 0.6693, 0.6192], ["N", 0.338, 0.0028, 0.6201], ["N", 0.1687, 0.1669, 0.619], ["N", 0.3361, 0.5014, 0.6192], ["N", 0.5031, 0.8365, 0.6208], ["N", 0.5004, 0.3356, 0.6199], ["N", 0.668, 0.67, 0.6202], ["N", 0.8341, 0.0012, 0.6199], ["N", 0.6697, 0.1691, 0.6202], ["N", 0.8337, 0.5021, 0.6195], ["N", 0.0021, 0.8338, 0.62], ["N", 0.0029, 0.3366, 0.6198], ["Ga", 0.1668, 0.667, 0.5753], ["Ga", 0.3346, 0.0006, 0.5758], ["Ga", 0.1672, 0.1666, 0.5753], ["Ga", 0.3339, 0.5, 0.5753], ["Ga", 0.5011, 0.8345, 0.5762], ["Ga", 0.4999, 0.3337, 0.5758], ["Ga", 0.6668, 0.6675, 0.5759], ["Ga", 0.8329, 0.0, 0.5759], ["Ga", 0.667, 0.1668, 0.5761], ["Ga", 0.8332, 0.5003, 0.5756], ["Ga", 0.0002, 0.8332, 0.5757], ["Ga", 0.9999, 0.3334, 0.5756], ["N", 0.0, 0.5, 0.561], ["N", 0.1667, 0.8333, 0.561], ["N", 0.0, 0.0, 0.561], ["N", 0.1667, 0.3333, 0.561], ["N", 0.3333, 0.6667, 0.561], ["N", 0.3333, 0.1667, 0.561], ["N", 0.5, 0.5, 0.561], ["N", 0.6667, 0.8333, 0.561], ["N", 0.5, 0.0, 0.561], ["N", 0.6667, 0.3333, 0.561], ["N", 0.8333, 0.6667, 0.561], ["N", 0.8333, 0.1667, 0.561], ["Ga", 0.0, 0.5, 0.5168], ["Ga", 0.1667, 0.8333, 0.5168], ["Ga", 0.0, 0.0, 0.5168], ["Ga", 0.1667, 0.3333, 0.5168], ["Ga", 0.3333, 0.6667, 0.5168], ["Ga", 0.3333, 0.1667, 0.5168], ["Ga", 0.5, 0.5, 0.5168], ["Ga", 0.6667, 0.8333, 0.5168], ["Ga", 0.5, 0.0, 0.5168], ["Ga", 0.6667, 0.3333, 0.5168], ["Ga", 0.8333, 0.6667, 0.5168], ["Ga", 0.8333, 0.1667, 0.5168], ["N", 0.1667, 0.6667, 0.5023], ["N", 0.3333, 1.0, 0.5023], ["N", 0.1667, 0.1667, 0.5023], ["N", 0.3333, 0.5, 0.5023], ["N", 0.5, 0.8333, 0.5023], ["N", 0.5, 0.3333, 0.5023], ["N", 0.6667, 0.6667, 0.5023], ["N", 0.8333, 1.0, 0.5023], ["N", 0.6667, 0.1667, 0.5023], ["N", 0.8333, 0.5, 0.5023], ["N", 0.0, 0.8333, 0.5023], ["N", 1.0, 0.3333, 0.5023], ["Ga", 0.1667, 0.6667, 0.4581], ["Ga", 0.3333, 1.0, 0.4581], ["Ga", 0.1667, 0.1667, 0.4581], ["Ga", 0.3333, 0.5, 0.4581], ["Ga", 0.5, 0.8333, 0.4581], ["Ga", 0.5, 0.3333, 0.4581], ["Ga", 0.6667, 0.6667, 0.4581], ["Ga", 0.8333, 1.0, 0.4581], ["Ga", 0.6667, 0.1667, 0.4581], ["Ga", 0.8333, 0.5, 0.4581], ["Ga", 0.0, 0.8333, 0.4581], ["Ga", 1.0, 0.3333, 0.4581], ["N", 0.0, 0.5, 0.4436], ["N", 0.1667, 0.8333, 0.4436], ["N", 0.0, 0.0, 0.4436], ["N", 0.1667, 0.3333, 0.4436], ["N", 0.3333, 0.6667, 0.4436], ["N", 0.3333, 0.1667, 0.4436], ["N", 0.5, 0.5, 0.4436], ["N", 0.6667, 0.8333, 0.4436], ["N", 0.5, 0.0, 0.4436], ["N", 0.6667, 0.3333, 0.4436], ["N", 0.8333, 0.6667, 0.4436], ["N", 0.8333, 0.1667, 0.4436], ["Ga", 0.0, 0.5, 0.3994], ["Ga", 0.1667, 0.8333, 0.3994], ["Ga", 0.0, 0.0, 0.3994], ["Ga", 0.1667, 0.3333, 0.3994], ["Ga", 0.3333, 0.6667, 0.3994], ["Ga", 0.3333, 0.1667, 0.3994], ["Ga", 0.5, 0.5, 0.3994], ["Ga", 0.6667, 0.8333, 0.3994], ["Ga", 0.5, 0.0, 0.3994], ["Ga", 0.6667, 0.3333, 0.3994], ["Ga", 0.8333, 0.6667, 0.3994], ["Ga", 0.8333, 0.1667, 0.3994], ["N", 0.1667, 0.6667, 0.3849], ["N", 0.3333, 1.0, 0.3849], ["N", 0.1667, 0.1667, 0.3849], ["N", 0.3333, 0.5, 0.3849], ["N", 0.5, 0.8333, 0.3849], ["N", 0.5, 0.3333, 0.3849], ["N", 0.6667, 0.6667, 0.3849], ["N", 0.8333, 1.0, 0.3849], ["N", 0.6667, 0.1667, 0.3849], ["N", 0.8333, 0.5, 0.3849], ["N", 0.0, 0.8333, 0.3849], ["N", 1.0, 0.3333, 0.3849], ["H", 0.3333, 1.0, 0.3618], ["H", 0.1667, 0.1667, 0.3618], ["H", 0.3333, 0.5, 0.3618], ["H", 0.5, 0.8333, 0.3618], ["H", 0.6667, 0.6667, 0.3618], ["H", 0.6667, 0.1667, 0.3618], ["H", 0.8333, 0.5, 0.3618], ["H", 0.0, 0.8333, 0.3618], ["H", 1.0, 0.3333, 0.3618], ["Ga", 0.001, 0.499, 0.9994], ["Ga", 0.1629, 0.8319, 0.0024], ["Ga", 0.9984, 0.0003, 0.0005], ["Ga", 0.1663, 0.3323, 0.9989], ["Ga", 0.3309, 0.664, 0.9993], ["Ga", 0.3325, 0.1638, 0.9994], ["Ga", 0.4944, 0.4948, 0.9988], ["Ga", 0.6639, 0.8333, 0.0007], ["Ga", 0.4962, 0.9965, 0.0001], ["Ga", 0.6647, 0.3301, 0.9997], ["Ga", 0.8315, 0.6635, 0.0019], ["Ga", 0.8318, 0.1669, 0.9987], ["N", 0.1648, 0.6649, 0.0148], ["N", 0.331, 0.9984, 0.0152], ["N", 0.1663, 0.1657, 0.0139], ["N", 0.3322, 0.4994, 0.0143], ["N", 0.4968, 0.8306, 0.0143], ["N", 0.4996, 0.3323, 0.0141], ["N", 0.6624, 0.6637, 0.014], ["N", 0.8315, 0.0006, 0.0142], ["N", 0.6643, 0.1629, 0.0142], ["N", 0.8328, 0.4967, 0.0141], ["N", 0.9964, 0.8329, 0.0153], ["N", 0.9991, 0.3313, 0.0139], ["Ga", 0.1665, 0.6659, 0.0587], ["Ga", 0.3335, 0.0005, 0.0589], ["Ga", 0.1671, 0.167, 0.0582], ["Ga", 0.3334, 0.5001, 0.0582], ["Ga", 0.4992, 0.8329, 0.0585], ["Ga", 0.5001, 0.3335, 0.0582], ["Ga", 0.6653, 0.6658, 0.0584], ["Ga", 0.8332, 0.0007, 0.0584], ["Ga", 0.6666, 0.166, 0.0583], ["Ga", 0.8335, 0.4991, 0.0585], ["Ga", 0.9996, 0.8337, 0.0592], ["Ga", 0.0, 0.3328, 0.0581], ["N", 0.0, 0.5, 0.0732], ["N", 0.1667, 0.8333, 0.0732], ["N", 0.0, 0.0, 0.0732], ["N", 0.1667, 0.3333, 0.0732], ["N", 0.3333, 0.6667, 0.0732], ["N", 0.3333, 0.1667, 0.0732], ["N", 0.5, 0.5, 0.0732], ["N", 0.6667, 0.8333, 0.0732], ["N", 0.5, 0.0, 0.0732], ["N", 0.6667, 0.3333, 0.0732], ["N", 0.8333, 0.6667, 0.0732], ["N", 0.8333, 0.1667, 0.0732], ["Ga", 0.0, 0.5, 0.1174], ["Ga", 0.1667, 0.8333, 0.1174], ["Ga", 0.0, 0.0, 0.1174], ["Ga", 0.1667, 0.3333, 0.1174], ["Ga", 0.3333, 0.6667, 0.1174], ["Ga", 0.3333, 0.1667, 0.1174], ["Ga", 0.5, 0.5, 0.1174], ["Ga", 0.6667, 0.8333, 0.1174], ["Ga", 0.5, 0.0, 0.1174], ["Ga", 0.6667, 0.3333, 0.1174], ["Ga", 0.8333, 0.6667, 0.1174], ["Ga", 0.8333, 0.1667, 0.1174], ["N", 0.1667, 0.6667, 0.1319], ["N", 0.3333, 1.0, 0.1319], ["N", 0.1667, 0.1667, 0.1319], ["N", 0.3333, 0.5, 0.1319], ["N", 0.5, 0.8333, 0.1319], ["N", 0.5, 0.3333, 0.1319], ["N", 0.6667, 0.6667, 0.1319], ["N", 0.8333, 1.0, 0.1319], ["N", 0.6667, 0.1667, 0.1319], ["N", 0.8333, 0.5, 0.1319], ["N", 0.0, 0.8333, 0.1319], ["N", 1.0, 0.3333, 0.1319], ["Ga", 0.1667, 0.6667, 0.1761], ["Ga", 0.3333, 1.0, 0.1761], ["Ga", 0.1667, 0.1667, 0.1761], ["Ga", 0.3333, 0.5, 0.1761], ["Ga", 0.5, 0.8333, 0.1761], ["Ga", 0.5, 0.3333, 0.1761], ["Ga", 0.6667, 0.6667, 0.1761], ["Ga", 0.8333, 1.0, 0.1761], ["Ga", 0.6667, 0.1667, 0.1761], ["Ga", 0.8333, 0.5, 0.1761], ["Ga", 0.0, 0.8333, 0.1761], ["Ga", 1.0, 0.3333, 0.1761], ["N", 0.0, 0.5, 0.1906], ["N", 0.1667, 0.8333, 0.1906], ["N", 0.0, 0.0, 0.1906], ["N", 0.1667, 0.3333, 0.1906], ["N", 0.3333, 0.6667, 0.1906], ["N", 0.3333, 0.1667, 0.1906], ["N", 0.5, 0.5, 0.1906], ["N", 0.6667, 0.8333, 0.1906], ["N", 0.5, 0.0, 0.1906], ["N", 0.6667, 0.3333, 0.1906], ["N", 0.8333, 0.6667, 0.1906], ["N", 0.8333, 0.1667, 0.1906], ["Ga", 0.0, 0.5, 0.2348], ["Ga", 0.1667, 0.8333, 0.2348], ["Ga", 0.0, 0.0, 0.2348], ["Ga", 0.1667, 0.3333, 0.2348], ["Ga", 0.3333, 0.6667, 0.2348], ["Ga", 0.3333, 0.1667, 0.2348], ["Ga", 0.5, 0.5, 0.2348], ["Ga", 0.6667, 0.8333, 0.2348], ["Ga", 0.5, 0.0, 0.2348], ["Ga", 0.6667, 0.3333, 0.2348], ["Ga", 0.8333, 0.6667, 0.2348], ["Ga", 0.8333, 0.1667, 0.2348], ["N", 0.1667, 0.6667, 0.2493], ["N", 0.3333, 1.0, 0.2493], ["N", 0.1667, 0.1667, 0.2493], ["N", 0.3333, 0.5, 0.2493], ["N", 0.5, 0.8333, 0.2493], ["N", 0.5, 0.3333, 0.2493], ["N", 0.6667, 0.6667, 0.2493], ["N", 0.8333, 1.0, 0.2493], ["N", 0.6667, 0.1667, 0.2493], ["N", 0.8333, 0.5, 0.2493], ["N", 0.0, 0.8333, 0.2493], ["N", 1.0, 0.3333, 0.2493], ["H", 0.3333, 1.0, 0.2723], ["H", 0.1667, 0.1667, 0.2723], ["H", 0.3333, 0.5, 0.2723], ["H", 0.5, 0.8333, 0.2723], ["H", 0.6667, 0.6667, 0.2723], ["H", 0.6667, 0.1667, 0.2723], ["H", 0.8333, 0.5, 0.2723], ["H", 0.0, 0.8333, 0.2723], ["H", 1.0, 0.3333, 0.2723], ["O", 0.8427, 0.1664, 0.6762], ["O", 0.5157, 0.9106, 0.7909], ["O", 0.668, 0.9071, 0.7409], ["O", 0.9976, 0.5241, 0.6748], ["O", 0.8286, 0.6689, 0.96], ["O", 0.6746, 0.1911, 0.9038], ["Sc", 0.8278, 0.5026, 0.6982], ["Sc", 0.5015, 0.1536, 0.9336], ["O", 0.3184, 0.0433, 0.7917], ["Sc", 0.6903, 0.0274, 0.6993], ["O", 0.4884, 0.3451, 0.7825], ["O", 0.6708, 0.8337, 0.9585], ["Sc", 0.3321, 0.3154, 0.9314], ["O", 0.4713, 0.1859, 0.7323], ["O", 0.1894, 0.3475, 0.9579], ["O", 0.8899, 0.7819, 0.7904], ["O", 0.884, 0.6832, 0.8516], ["Sc", 0.298, 0.8247, 0.9385], ["O", 0.5829, 0.4574, 0.8452], ["Sc", 0.4783, 0.0654, 0.8158], ["Zr", 0.0927, 0.2554, 0.8811], ["O", 0.1001, 0.7267, 0.7849], ["O", 0.3252, 0.3314, 0.7266], ["Sc", 0.666, 0.6657, 0.9409], ["Zr", 0.3603, 0.8271, 0.8702], ["Sc", 0.4138, 0.492, 0.7679], ["O", 0.7965, 0.4994, 0.7956], ["Zr", 0.0554, 0.2036, 0.8054], ["O", 0.6719, 0.8387, 0.6784], ["O", 0.7197, 0.7921, 0.8438], ["Sc", 0.2962, 0.1695, 0.7607], ["O", 0.4959, 0.4955, 0.9563], ["O", 0.3652, 0.9734, 0.9018], ["O", 0.9398, 0.2344, 0.8415], ["O", 0.2168, 0.6826, 0.9], ["O", 0.2497, 0.8544, 0.8392], ["O", 0.3424, 0.1666, 0.6764], ["O", 0.856, 0.7887, 0.7315], ["O", 0.1746, 0.016, 0.7247], ["Zr", 0.1748, 0.6625, 0.7017], ["Sc", 0.9992, 0.6291, 0.8769], ["Sc", 0.4528, 0.7792, 0.7514], ["O", 0.1537, 0.4908, 0.7229], ["O", 0.8811, 0.0651, 0.8906], ["O", 0.4817, 0.2951, 0.9067], ["Zr", 0.8403, 0.3436, 0.9313], ["O", 0.8618, 0.4443, 0.7422], ["Sc", 0.8962, 0.8623, 0.87], ["O", 0.6585, 0.2028, 0.7923], ["O", 0.9979, 0.3542, 0.904], ["O", 0.146, 0.8265, 0.9605], ["O", 0.184, 0.3256, 0.6741], ["O", 0.8336, 0.1654, 0.9561], ["Sc", 0.9032, 0.9537, 0.7593], ["Sc", 0.7522, 0.128, 0.869], ["O", 0.1732, 0.1443, 0.9018], ["Sc", 0.7031, 0.0625, 0.7712], ["Sc", 0.4975, 0.3378, 0.6997], ["O", 0.8116, 0.8089, 0.9124], ["Sc", 0.6663, 0.6882, 0.7059], ["O", 0.2535, 0.319, 0.7872], ["O", 0.8306, 0.6754, 0.6767], ["O", 0.0358, 0.5385, 0.8365], ["O", 0.7459, 0.1786, 0.7342], ["O", 0.4777, 0.6246, 0.7305], ["O", 0.3703, 0.6898, 0.8414], ["Sc", 0.1152, 0.907, 0.8074], ["O", 0.6722, 0.3091, 0.9583], ["Zr", 0.7264, 0.6287, 0.8206], ["O", 0.6651, 0.3546, 0.6754], ["Zr", 0.873, 0.3709, 0.8165], ["O", 0.1998, 0.275, 0.8422], ["O", 0.5692, 0.6381, 0.7967], ["O", 0.1834, 0.8423, 0.6762], ["Zr", 0.9212, 0.6501, 0.762], ["O", 0.0616, 0.8311, 0.8952], ["Sc", 0.9605, 0.3175, 0.7363], ["O", 0.3125, 0.643, 0.6742], ["O", 0.7266, 0.2788, 0.8477], ["O", 0.4138, 0.1649, 0.8475], ["O", 0.0178, 0.6857, 0.7213], ["O", 0.0166, 0.0017, 0.6746], ["Sc", 0.2338, 0.0356, 0.8769], ["O", 0.0026, 0.4835, 0.9574], ["Sc", 0.1381, 0.164, 0.7018], ["Sc", 0.1768, 0.4929, 0.9313], ["O", 0.2624, 0.4171, 0.9015], ["O", 0.8463, 0.0383, 0.7931], ["O", 0.3357, 0.8292, 0.7258], ["O", 0.8277, 0.4832, 0.8989], ["O", 0.3109, 0.6657, 0.9576], ["Sc", 0.5583, 0.7916, 0.8219], ["O", 0.4677, 0.9818, 0.9588], ["O", 0.6609, 0.4914, 0.7269], ["O", 0.9835, 0.989, 0.9583], ["O", 0.076, 0.9846, 0.8456], ["O", 0.5147, 0.0139, 0.6782], ["Sc", 0.6463, 0.3277, 0.7583], ["O", 0.3509, 0.1724, 0.9581], ["O", 0.3234, 0.6218, 0.7799], ["O", 0.9949, 0.1472, 0.7344], ["O", 0.5633, 0.9648, 0.8525], ["Sc", 0.3205, 0.4886, 0.6992], ["Sc", 0.3965, 0.3167, 0.8257], ["Sc", 0.8331, 0.9998, 0.9355], ["O", 0.0894, 0.0526, 0.7831], ["Sc", 0.9897, 0.8296, 0.9375], ["O", 0.9808, 0.3262, 0.7838], ["Sc", 0.3546, 0.0103, 0.7037], ["Sc", 0.2136, 0.6603, 0.81], ["O", 0.5034, 0.5113, 0.6771], ["Sc", 0.0126, 0.8467, 0.6986], ["Sc", 0.6314, 0.3487, 0.8767]]}, "definitions": "The barrier for holes is the channel's valence edge less the insulator's, and that for electrons is the insulator's conduction edge less the channel's. By our own rule, the glass's valence edge passes over one filled level for every 20 anions, which in oxides usually puts it 0.2 to 0.7 eV under the highest, and with nitrogen can put it further. Its conduction edge passes over up to as many empty levels that are spread over fewer than ten atoms.", "run_times": ["r²SCAN and HSE06 on the channel's crystal (4 atoms): 11 s on 16 vCPUs (Intel Xeon).", "melt, quench and vibrations of the glass with PET-MAD, 6 runs (104 atoms): 4,457 to 4,699 s each on 4 vCPUs (AMD EPYC).", "r²SCAN relaxation of the glass in the DFT code, 6 runs (104 atoms): 127 to 470 s each on 16 vCPUs (AMD EPYC, Intel Xeon).", "levels of the glass in the DFT code, once with HSE06 and twice with dielectric-dependent PBE0, 6 runs (104 atoms): 220 to 714 s each on 16 vCPUs (AMD EPYC, Intel Xeon).", "melt and quench of the insulator on the channel with PET-MAD, 10 runs (281 atoms): 727 to 2,314 s each on 16 vCPUs (AMD EPYC, Intel Xeon).", "r²SCAN relaxation of the stack in the DFT code, 10 runs (371 atoms): 341 to 900 s each on 16 vCPUs (AMD EPYC, Intel Xeon)."]}